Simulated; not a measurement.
{"formula": "KNaFe2Br8", "space_group": "P-3", "property": "refractive index and optical absorption", "method": {"name": "r²SCAN+U+rVV10 by independent particles, moved to HSE06's gap, without excitons, local fields, phonons or spin–orbit coupling", "program": "dft", "known_error": "We have no test on magnets, and in our tests on 54 other crystals with direct gaps over 1.2 eV, it missed the refractive index measured below the gap by 3% on average."}, "notes": ["In a magnet one shift for all transitions is crude, and those within an ion's own shell, which colour many such crystals, are missing. Its magnetic order, with its orbitals, has less symmetry than the given structure, and so adds to any difference between polarisations. Domains, or warmth, would average that part out.", "The onsets share the error of HSE06's gap. In our tests on 44 magnetic insulators of 3d metals, HSE06 missed the measured gap, mostly an edge of absorption, by 0.7 eV on average, and was usually too wide.", "The remaining notes are on the crystal's structure and ground state.", "In our tests on five chlorides and bromides, the gap in r²SCAN with a U was up to 1.5 eV too narrow.", "r²SCAN+U+rVV10 can choose the wrong magnetic order, or give one to a crystal that really has none."], "caution": "Some of these results are doubtful; see the notes after them.", "values": {"refractive_index_at_long_wavelengths": 1.88, "electronic_permittivity": 3.52, "refractive_index_at_589_nm": 1.98, "refractive_index_at_589_nm_by_polarisation": {"across c": 1.99, "along c": 1.98}, "birefringence_at_long_wavelengths": 0.01, "birefringence_at_589_nm": 0.01, "abbe_number": 8.9, "onset_of_direct_absorption_at_1_per_μm_eV": 3.17, "onset_above_band_gap_eV": 0.07, "onset_of_direct_absorption_at_10_per_μm_eV": 3.29, "direct_absorption_at_589_nm_per_μm": 0, "efficiency_of_an_ideal_solar_cell_0.5_μm_thick_by_direct_absorption_percent": 3.0}, "structure": {"cell": {"a": 6.713, "c": 9.742}, "sites": [["K", "1a", 0, 0, 0], ["Na", "1b", 0, 0, 0.5], ["Fe", "2d", "1/3", "2/3", 0.2435], ["Br", "2d", "1/3", "2/3", 0.0027], ["Br", "6g", -0.0051, 0.3349, 0.3145]], "relaxed_in": "r²SCAN+U+rVV10 (U = 2.5 eV on Fe)", "starting_structure": "a calculated one from the Alexandria database"}, "ground_state": {"method": "r²SCAN+U+rVV10", "program": "dft", "energy_above_hull_meV_per_atom": 24, "magnetic_order": "antiferromagnetic"}, "notes_on_the_results": {"notes": ["Every transition is moved up by 0.82 eV, which makes the least direct gap 3.13 eV, as in HSE06. The band gap in HSE06 is 3.10 eV, and without phonons nothing is absorbed between the two.", "The transition across r²SCAN+U+rVV10's least direct gap is forbidden or nearly so: its Kane energy 2|p|²/m is under 0.01 eV. No transition at that point up to 3.0 eV higher has a mean Kane energy of 1 eV.", "The polarisations' onsets lie close together: their spread, from where one reaches 1 per μm to where all do, is 0.02 eV.", "Up to 10 eV, the mean ε₂, smoothed by 0.1 eV, has peaks of 4.5 at 3.5 eV, 1.3 at 5.5 eV and 3.2 at 6.5 eV.", "Sunlight (AM1.5G) offers 1.3 mA/cm² above the band gap of 3.10 eV, of which a film 500 nm thick on a mirror, with no reflection at its front, absorbs 1.2. With only the radiative loss of a perfect absorber with that gap, a film's efficiency would be 3.0%.", "The order of its spins splits polarisations that the given structure makes alike, so the spread of the onsets is unsure, and the birefringence may owe something to that order.", "The remaining notes are on the crystal's structure and ground state.", "In its magnetic order, a distortion shifts atoms by up to 0.01 Å, which is averaged out in the structure that is given."]}, "run_times": {"this_property": ["HSE06 single point with band energies (24 atoms, 12 k-points, bands at 7 k-points, spin-polarised): 67 s on 32 vCPUs (Intel Xeon).", "r²SCAN+U+rVV10 single point with independent-particle optics (24 atoms, 72 k-points, 258 bands, k·p interpolation between the k-points, spin-polarised): 5.1 min on 16 vCPUs (Intel Xeon).", "r²SCAN+U+rVV10 single point with independent-particle optics (24 atoms, 72 k-points, 1 k-point for the optics, 66 empty bands, spin-polarised): 2.9 min on 16 vCPUs (Intel Xeon).", "Together these used 2.7 vCPU-hours."]}}